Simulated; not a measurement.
{"formula": "Ca2Pd6SiB", "space_group": "R-3m", "property": "plasma frequency and Fermi velocity", "method": {"name": "r²SCAN", "program": "Our DFT code and BoltzTraP2 26.3.1", "known_error": "In our tests on 28 metals, its plasma frequencies missed the measured ones by 13% in the median and were mostly too high, most of all in the magnets Fe and FeSn, at 1.7 and 2.6 times the measured."}, "notes": ["BoltzTraP2 interpolated the bands from 1064 irreducible k-points. The sums over the Fermi surface are at 300 K, without spin–orbit coupling. The plasma frequency is Drude's, unscreened. All electrons are taken to have one mean free path λ, which isn't calculated. Correlations that make electrons heavier are left out."], "structure": {"cell": {"a": 5.76, "c": 17.983}, "sites": [["Ca", "6c", 0, 0, 0.2802], ["Pd", "18h", 0.1585, 0.8415, 0.1034], ["Si", "3a", 0, 0, 0], ["B", "3b", 0, 0, 0.5]], "relaxed_in": "r²SCAN", "starting_structure": "a calculated one from the Alexandria database"}, "values": {"plasma_frequency_eV": 3.76, "rms_fermi_velocity_1e5_m_per_s": 5.16, "resistivity_times_mean_free_path_1e-16_ohm_m2": 19.6, "lowest_plasma_frequency_eV": 3.17, "highest_plasma_frequency_eV": 4.74, "resistivity_times_mean_free_path_along_best_axis_1e-16_ohm_m2": 13.0, "resistivity_times_mean_free_path_along_worst_axis_1e-16_ohm_m2": 26.3}, "ground_state": {"method": "r²SCAN", "program": "our DFT code", "energy_above_hull_meV_per_atom": 55, "magnetic_order": "none"}, "repeats": [{"of": "a sum over the Fermi surface", "report": ["Fermi surface at 300 K, on the structure that our DFT code relaxed, by BoltzTraP2 on VASP's bands in r²SCAN without spin–orbit coupling.", "The plasma frequency is 3.17 eV in the ab plane and 4.73 along c, with a root mean square of 3.76. The root-mean-square velocity is 5.16 × 10⁵ m/s. On its own k-mesh and at 300 K, this sum has 0.35 states per eV and atom at the Fermi level.", "With one mean free path for all electrons, the resistivity times that path is 26.3 × 10⁻¹⁶ Ω m² in the ab plane and 13.0 along c, with a harmonic mean of 19.6.", "Each run chooses its own uniform k-mesh, which here has 11,664 points, so part of any difference from another run may be the mesh's."], "run_times": {"this_calculation": ["BoltzTraP2, band interpolation and Boltzmann transport, 4 runs (10 atoms, 4 bands): from 3 s (55 irreducible k-points) to 9 s (1,064 irreducible k-points) on 4 vCPUs (Intel Xeon), summing to 20 s."]}}], "notes_on_the_results": {"notes": ["The plasma frequency is 3.17 eV in the ab plane and 4.74 along c, with a root mean square of 3.76. On their own k-mesh, these sums have 0.35 states per eV and atom at the Fermi level.", "The resistivity times λ is 26.3 × 10⁻¹⁶ Ω m² in the ab plane and 13.0 along c, with a harmonic mean of 19.6."]}, "run_times": {"this_property": ["Our DFT code, r²SCAN single point with band energies (10 atoms, 320 k-points, bands at 55 k-points): 31 s on 4 vCPUs (Intel Xeon).", "Our DFT code, r²SCAN single point with band energies, 6 runs (10 atoms, 320 k-points): from 11 s (bands at 165 k-points) to 30 s (bands at 366 k-points) on 16 vCPUs, summing to 1.8 min.", "BoltzTraP2, band interpolation and Boltzmann transport, 4 runs (10 atoms): from 4 s (4 bands, 55 irreducible k-points) to 9 s (5 bands, 1,064 irreducible k-points) on 4 vCPUs (Intel Xeon), summing to 22 s.", "Together these used 32 vCPU-minutes."]}}